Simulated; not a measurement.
{"material": "amorphous Y₀.₈Ba₀.₂O₁.₄ on 4H-SiC", "family": "amorphous insulators on GaN and silicon carbide", "design": {"channel": "4H-SiC", "host": "Y", "guest": "Ba", "share": 0.2, "nitrogen": 0}, "what": "one periodic stack of amorphous Y₀.₈Ba₀.₂O₁.₄ and 4H-SiC(0001), with two interfaces", "formula": "Ba7Y28C120H24O61Si120", "method": "Quenched from the melt with the learned potential PET-MAD, and partly relaxed in r²SCAN with the channel's inner planes held. The barriers use this stack's line-up, HSE06 edges for the channel, and dielectric-dependent PBE0 edges for the vibrating glass. The channel is two mirrored halves, whose backs are capped with hydrogen and face each other across a gap.", "check_against_measurements": {"summary": "Barriers for holes were compared with 18 photoemission values from three groups, mostly of simple oxides on GaN. A change of insulator within one group's values was 0.63 eV off, against 1.03 eV for predicting no change, but among the metal oxides alone it was hardly better than predicting no change. Barriers for electrons failed the same check (1.6 eV off, no better than no change), and oxynitrides, the interface's own dipole and the other properties are unchecked.", "properties": {"barrier for holes": {"bar": "missed, with an error in a change of 0.63 eV, where 0.5 was allowed and predicting no change gives 1.03", "least_change_taken_as_resolved": "0.65 eV"}}, "failed": {"barrier for electrons": "an error in a change of 1.63 eV, against a bar of 0.50 and 1.60 for predicting no change"}}, "known_limit": "Against 12 measured cases on GaN and SiC, ten of this method's conduction edges were within about 0.8 eV, as often high as low. MgO's was about 3 eV too low, and that of an oxide of Al and Ti 1.5 eV too high. So a change in the barrier for electrons between insulators was no better than predicting none.", "caveats": ["By our own rule, a cell is partly crystallised if its cations' strongest Bragg peak is over half a perfect crystal's. Glassy ones have 0.15 to 0.4 of it, and some lie between.", "The hybrid's gaps of these glasses can miss those of real films by about 2 eV either way. Silica's is 9.9 eV against a measured 8.9 (Afanas'ev and Stesmans, 2000), and MgO's barriers on GaN are 2.3 eV for holes and 0.1 for electrons, against a measured 1.2 and 2.8 (Supardan and colleagues, 2019)."], "quench_ps": 13.8, "partly_crystallised": false, "strongest_bragg_peak_of_the_cations": 0.406, "barriers_ev": {"electrons": 0.624, "holes": 1.538}, "r2scan_gap_at_one_k_point_ev": 0.093, "largest_force_left_ev_angstrom": 0.221, "structure_from_learned_potential": {"lattice_angstrom": [[9.228, 5.328, 0.0], [-9.228, 5.328, 0.0], [0.0, 0.0, 45.497]], "sites_fractional": [["Si", 0.0029, 0.5008, 0.6044], ["Si", 0.1592, 0.8307, 0.6028], ["Si", 0.9926, 0.9947, 0.6018], ["Si", 0.1669, 0.3371, 0.6025], ["Si", 0.3327, 0.6661, 0.6049], ["Si", 0.3337, 0.1702, 0.6006], ["Si", 0.4995, 0.5015, 0.6044], ["Si", 0.664, 0.8362, 0.6029], ["Si", 0.4983, 0.0021, 0.604], ["Si", 0.6634, 0.3341, 0.6025], ["Si", 0.8283, 0.662, 0.6028], ["Si", 0.8342, 0.171, 0.604], ["C", 0.1671, 0.6669, 0.5899], ["C", 0.3306, 0.9991, 0.5894], ["C", 0.1625, 0.1659, 0.5891], ["C", 0.334, 0.5024, 0.5894], ["C", 0.4961, 0.8342, 0.5898], ["C", 0.5001, 0.3369, 0.5881], ["C", 0.6647, 0.6681, 0.5894], ["C", 0.8306, 0.0023, 0.589], ["C", 0.6649, 0.1669, 0.5896], ["C", 0.8341, 0.4982, 0.5894], ["C", 0.9949, 0.8303, 0.5883], ["C", 1.0, 0.3352, 0.5891], ["Si", 0.1668, 0.6663, 0.5477], ["Si", 0.3331, 0.9994, 0.5473], ["Si", 0.1656, 0.1666, 0.5471], ["Si", 0.3337, 0.5009, 0.5476], ["Si", 0.4988, 0.8332, 0.5476], ["Si", 0.5004, 0.3347, 0.5469], ["Si", 0.6661, 0.6668, 0.5476], ["Si", 0.8327, 0.0005, 0.5473], ["Si", 0.6663, 0.1664, 0.5475], ["Si", 0.8338, 0.4996, 0.5475], ["Si", 0.9989, 0.8326, 0.547], ["Si", 0.9998, 0.3338, 0.5474], ["C", 0.1667, 0.5, 0.5333], ["C", 0.3333, 0.8333, 0.5333], ["C", 0.1667, 1.0, 0.5333], ["C", 0.3333, 0.3333, 0.5333], ["C", 0.5, 0.6667, 0.5333], ["C", 0.5, 0.1667, 0.5333], ["C", 0.6667, 0.5, 0.5333], ["C", 0.8333, 0.8333, 0.5333], ["C", 0.6667, 1.0, 0.5333], ["C", 0.8333, 0.3333, 0.5333], ["C", 0.0, 0.6667, 0.5333], ["C", 0.0, 0.1667, 0.5333], ["Si", 0.1667, 0.5, 0.4916], ["Si", 0.3333, 0.8333, 0.4916], ["Si", 0.1667, 1.0, 0.4916], ["Si", 0.3333, 0.3333, 0.4916], ["Si", 0.5, 0.6667, 0.4916], ["Si", 0.5, 0.1667, 0.4916], ["Si", 0.6667, 0.5, 0.4916], ["Si", 0.8333, 0.8333, 0.4916], ["Si", 0.6667, 1.0, 0.4916], ["Si", 0.8333, 0.3333, 0.4916], ["Si", 0.0, 0.6667, 0.4916], ["Si", 0.0, 0.1667, 0.4916], ["C", 0.1667, 0.6667, 0.4778], ["C", 0.3333, 0.0, 0.4778], ["C", 0.1667, 0.1667, 0.4778], ["C", 0.3333, 0.5, 0.4778], ["C", 0.5, 0.8333, 0.4778], ["C", 0.5, 0.3333, 0.4778], ["C", 0.6667, 0.6667, 0.4778], ["C", 0.8333, 0.0, 0.4778], ["C", 0.6667, 0.1667, 0.4778], ["C", 0.8333, 0.5, 0.4778], ["C", 0.0, 0.8333, 0.4778], ["C", 0.0, 0.3333, 0.4778], ["Si", 0.1667, 0.6667, 0.4363], ["Si", 0.3333, 0.0, 0.4363], ["Si", 0.1667, 0.1667, 0.4363], ["Si", 0.3333, 0.5, 0.4363], ["Si", 0.5, 0.8333, 0.4363], ["Si", 0.5, 0.3333, 0.4363], ["Si", 0.6667, 0.6667, 0.4363], ["Si", 0.8333, 0.0, 0.4363], ["Si", 0.6667, 0.1667, 0.4363], ["Si", 0.8333, 0.5, 0.4363], ["Si", 0.0, 0.8333, 0.4363], ["Si", 0.0, 0.3333, 0.4363], ["C", 1.0, 0.5, 0.4226], ["C", 0.1667, 0.8333, 0.4226], ["C", 0.0, 0.0, 0.4226], ["C", 0.1667, 0.3333, 0.4226], ["C", 0.3333, 0.6667, 0.4226], ["C", 0.3333, 0.1667, 0.4226], ["C", 0.5, 0.5, 0.4226], ["C", 0.6667, 0.8333, 0.4226], ["C", 0.5, 1.0, 0.4226], ["C", 0.6667, 0.3333, 0.4226], ["C", 0.8333, 0.6667, 0.4226], ["C", 0.8333, 0.1667, 0.4226], ["Si", 1.0, 0.5, 0.381], ["Si", 0.1667, 0.8333, 0.381], ["Si", 0.0, 0.0, 0.381], ["Si", 0.1667, 0.3333, 0.381], ["Si", 0.3333, 0.6667, 0.381], ["Si", 0.3333, 0.1667, 0.381], ["Si", 0.5, 0.5, 0.381], ["Si", 0.6667, 0.8333, 0.381], ["Si", 0.5, 1.0, 0.381], ["Si", 0.6667, 0.3333, 0.381], ["Si", 0.8333, 0.6667, 0.381], ["Si", 0.8333, 0.1667, 0.381], ["C", 0.1667, 0.6667, 0.3671], ["C", 0.3333, 0.0, 0.3671], ["C", 0.1667, 0.1667, 0.3671], ["C", 0.3333, 0.5, 0.3671], ["C", 0.5, 0.8333, 0.3671], ["C", 0.5, 0.3333, 0.3671], ["C", 0.6667, 0.6667, 0.3671], ["C", 0.8333, 0.0, 0.3671], ["C", 0.6667, 0.1667, 0.3671], ["C", 0.8333, 0.5, 0.3671], ["C", 0.0, 0.8333, 0.3671], ["C", 0.0, 0.3333, 0.3671], ["H", 0.1667, 0.6667, 0.3436], ["H", 0.3333, 0.0, 0.3436], ["H", 0.1667, 0.1667, 0.3436], ["H", 0.3333, 0.5, 0.3436], ["H", 0.5, 0.8333, 0.3436], ["H", 0.5, 0.3333, 0.3436], ["H", 0.6667, 0.6667, 0.3436], ["H", 0.8333, 0.0, 0.3436], ["H", 0.6667, 0.1667, 0.3436], ["H", 0.8333, 0.5, 0.3436], ["H", 0.0, 0.8333, 0.3436], ["H", 0.0, 0.3333, 0.3436], ["Si", 0.0053, 0.504, 0.999], ["Si", 0.1731, 0.8374, 0.0003], ["Si", 0.0008, 0.0006, 0.9975], ["Si", 0.1641, 0.3321, 0.9995], ["Si", 0.3393, 0.6715, 0.999], ["Si", 0.3319, 0.1662, 0.9978], ["Si", 0.5, 0.5035, 0.0082], ["Si", 0.6696, 0.8425, 0.9995], ["Si", 0.4999, 0.0028, 0.9995], ["Si", 0.6703, 0.3347, 0.0077], ["Si", 0.8333, 0.6668, 0.9986], ["Si", 0.8366, 0.1734, 0.9989], ["C", 0.1706, 0.6686, 0.0137], ["C", 0.3361, 0.0054, 0.0142], ["C", 0.1673, 0.1668, 0.013], ["C", 0.3323, 0.5002, 0.0143], ["C", 0.5023, 0.8374, 0.014], ["C", 0.5014, 0.335, 0.0133], ["C", 0.6684, 0.6708, 0.0134], ["C", 0.8372, 0.0056, 0.0133], ["C", 0.6679, 0.1678, 0.0145], ["C", 0.8363, 0.503, 0.0138], ["C", 0.9997, 0.8328, 0.0128], ["C", 0.0014, 0.3372, 0.014], ["Si", 0.1677, 0.6671, 0.055], ["Si", 0.3331, 0.0005, 0.0551], ["Si", 0.1657, 0.1654, 0.0546], ["Si", 0.3322, 0.5001, 0.0561], ["Si", 0.4999, 0.8343, 0.0551], ["Si", 0.4991, 0.3323, 0.0566], ["Si", 0.6679, 0.6688, 0.0559], ["Si", 0.8347, 0.0017, 0.0547], ["Si", 0.6671, 0.1659, 0.0562], ["Si", 0.8352, 0.5013, 0.056], ["Si", 0.0001, 0.8338, 0.0546], ["Si", 0.0003, 0.3336, 0.0551], ["C", 0.1667, 0.5, 0.0691], ["C", 0.3333, 0.8333, 0.0691], ["C", 0.1667, 1.0, 0.0691], ["C", 0.3333, 0.3333, 0.0691], ["C", 0.5, 0.6667, 0.0691], ["C", 0.5, 0.1667, 0.0691], ["C", 0.6667, 0.5, 0.0691], ["C", 0.8333, 0.8333, 0.0691], ["C", 0.6667, 1.0, 0.0691], ["C", 0.8333, 0.3333, 0.0691], ["C", 0.0, 0.6667, 0.0691], ["C", 0.0, 0.1667, 0.0691], ["Si", 0.1667, 0.5, 0.1107], ["Si", 0.3333, 0.8333, 0.1107], ["Si", 0.1667, 1.0, 0.1107], ["Si", 0.3333, 0.3333, 0.1107], ["Si", 0.5, 0.6667, 0.1107], ["Si", 0.5, 0.1667, 0.1107], ["Si", 0.6667, 0.5, 0.1107], ["Si", 0.8333, 0.8333, 0.1107], ["Si", 0.6667, 1.0, 0.1107], ["Si", 0.8333, 0.3333, 0.1107], ["Si", 0.0, 0.6667, 0.1107], ["Si", 0.0, 0.1667, 0.1107], ["C", 0.1667, 0.6667, 0.1245], ["C", 0.3333, 0.0, 0.1245], ["C", 0.1667, 0.1667, 0.1245], ["C", 0.3333, 0.5, 0.1245], ["C", 0.5, 0.8333, 0.1245], ["C", 0.5, 0.3333, 0.1245], ["C", 0.6667, 0.6667, 0.1245], ["C", 0.8333, 0.0, 0.1245], ["C", 0.6667, 0.1667, 0.1245], ["C", 0.8333, 0.5, 0.1245], ["C", 0.0, 0.8333, 0.1245], ["C", 0.0, 0.3333, 0.1245], ["Si", 0.1667, 0.6667, 0.166], ["Si", 0.3333, 0.0, 0.166], ["Si", 0.1667, 0.1667, 0.166], ["Si", 0.3333, 0.5, 0.166], ["Si", 0.5, 0.8333, 0.166], ["Si", 0.5, 0.3333, 0.166], ["Si", 0.6667, 0.6667, 0.166], ["Si", 0.8333, 0.0, 0.166], ["Si", 0.6667, 0.1667, 0.166], ["Si", 0.8333, 0.5, 0.166], ["Si", 0.0, 0.8333, 0.166], ["Si", 0.0, 0.3333, 0.166], ["C", 1.0, 0.5, 0.1797], ["C", 0.1667, 0.8333, 0.1797], ["C", 0.0, 0.0, 0.1797], ["C", 0.1667, 0.3333, 0.1797], ["C", 0.3333, 0.6667, 0.1797], ["C", 0.3333, 0.1667, 0.1797], ["C", 0.5, 0.5, 0.1797], ["C", 0.6667, 0.8333, 0.1797], ["C", 0.5, 1.0, 0.1797], ["C", 0.6667, 0.3333, 0.1797], ["C", 0.8333, 0.6667, 0.1797], ["C", 0.8333, 0.1667, 0.1797], ["Si", 1.0, 0.5, 0.2214], ["Si", 0.1667, 0.8333, 0.2214], ["Si", 0.0, 0.0, 0.2214], ["Si", 0.1667, 0.3333, 0.2214], ["Si", 0.3333, 0.6667, 0.2214], ["Si", 0.3333, 0.1667, 0.2214], ["Si", 0.5, 0.5, 0.2214], ["Si", 0.6667, 0.8333, 0.2214], ["Si", 0.5, 1.0, 0.2214], ["Si", 0.6667, 0.3333, 0.2214], ["Si", 0.8333, 0.6667, 0.2214], ["Si", 0.8333, 0.1667, 0.2214], ["C", 0.1667, 0.6667, 0.2352], ["C", 0.3333, 0.0, 0.2352], ["C", 0.1667, 0.1667, 0.2352], ["C", 0.3333, 0.5, 0.2352], ["C", 0.5, 0.8333, 0.2352], ["C", 0.5, 0.3333, 0.2352], ["C", 0.6667, 0.6667, 0.2352], ["C", 0.8333, 0.0, 0.2352], ["C", 0.6667, 0.1667, 0.2352], ["C", 0.8333, 0.5, 0.2352], ["C", 0.0, 0.8333, 0.2352], ["C", 0.0, 0.3333, 0.2352], ["H", 0.1667, 0.6667, 0.2587], ["H", 0.3333, 0.0, 0.2587], ["H", 0.1667, 0.1667, 0.2587], ["H", 0.3333, 0.5, 0.2587], ["H", 0.5, 0.8333, 0.2587], ["H", 0.5, 0.3333, 0.2587], ["H", 0.6667, 0.6667, 0.2587], ["H", 0.8333, 0.0, 0.2587], ["H", 0.6667, 0.1667, 0.2587], ["H", 0.8333, 0.5, 0.2587], ["H", 0.0, 0.8333, 0.2587], ["H", 0.0, 0.3333, 0.2587], ["Y", 0.6114, 0.9025, 0.865], ["O", 0.6533, 0.3331, 0.6387], ["Ba", 0.5754, 0.6152, 0.9321], ["Y", 0.5469, 0.6728, 0.6717], ["Y", 0.8313, 0.4215, 0.6702], ["O", 0.1624, 0.3383, 0.9644], ["Y", 0.4842, 0.1865, 0.6695], ["O", 0.9499, 0.2657, 0.787], ["O", 0.8421, 0.0593, 0.8455], ["Y", 0.4126, 0.4208, 0.735], ["O", 0.9176, 0.6681, 0.8941], ["O", 0.9815, 0.1439, 0.9054], ["Y", 0.7432, 0.5114, 0.8593], ["O", 0.3402, 0.1833, 0.6363], ["Y", 0.342, 0.7258, 0.814], ["O", 0.0996, 0.248, 0.696], ["O", 0.4298, 0.6828, 0.8563], ["Y", 0.7093, 0.0202, 0.6727], ["O", 0.1351, 0.655, 0.7774], ["O", 0.8224, 0.6472, 0.6385], ["O", 0.0151, 0.4995, 0.641], ["Y", 0.7735, 0.0144, 0.9297], ["O", 0.8198, 0.5066, 0.7706], ["Ba", 0.4938, 0.1486, 0.8222], ["O", 0.0002, 0.5084, 0.9636], ["O", 0.3018, 0.4336, 0.9119], ["O", 0.4426, 0.2595, 0.7123], ["Y", 0.405, 0.465, 0.8677], ["Ba", 0.08, 0.8476, 0.7963], ["O", 0.8118, 0.8328, 0.7898], ["O", 0.504, 0.8554, 0.6956], ["O", 0.3329, 0.6646, 0.6422], ["Y", 0.3741, 0.7578, 0.7374], ["O", 0.6766, 0.2024, 0.691], ["O", 0.1973, 0.6949, 0.7061], ["O", 0.6558, 0.8459, 0.6387], ["O", 0.3896, 0.6262, 0.7754], ["Y", 0.6616, 0.5702, 0.787], ["O", 0.1863, 0.2152, 0.752], ["O", 0.565, 0.9464, 0.8165], ["O", 0.8204, 0.6509, 0.9632], ["O", 0.677, 0.8453, 0.9644], ["Y", 0.1067, 0.6645, 0.8681], ["O", 0.1715, 0.3422, 0.6386], ["Y", 0.9447, 0.4642, 0.8046], ["Y", 0.16, 0.4665, 0.6776], ["O", 0.4957, 0.0074, 0.6413], ["O", 0.1898, 0.8459, 0.9652], ["O", 0.9408, 0.6479, 0.8327], ["O", 0.825, 0.1838, 0.964], ["Y", 0.7833, 0.0218, 0.7974], ["Ba", 0.2405, 0.3573, 0.7997], ["O", 0.837, 0.1797, 0.6399], ["Y", 0.1849, 0.1965, 0.9298], ["Y", 0.1564, 0.1561, 0.661], ["Y", 0.3092, 0.8315, 0.6682], ["O", 0.6232, 0.6196, 0.7417], ["O", 0.5884, 0.0215, 0.9032], ["O", 0.8636, 0.6031, 0.6969], ["O", 0.7267, 0.8401, 0.8974], ["O", 0.9838, 0.9826, 0.6382], ["O", 0.3438, 0.1832, 0.9628], ["O", 0.1422, 0.8208, 0.6387], ["Ba", 0.637, 0.2382, 0.7442], ["O", 0.0025, 0.9976, 0.9617], ["Y", 0.9522, 0.7995, 0.6699], ["O", 0.2341, 0.0029, 0.6852], ["O", 0.0018, 0.4386, 0.8966], ["O", 0.2579, 0.8538, 0.8386], ["O", 0.35, 0.6602, 0.9642], ["O", 0.3769, 0.9706, 0.7535], ["O", 0.5754, 0.4338, 0.8938], ["Y", 0.3684, 0.958, 0.9265], ["O", 0.1247, 0.5047, 0.8368], ["O", 0.0237, 0.8507, 0.7384], ["O", 0.4834, 0.3497, 0.7769], ["Ba", 0.9786, 0.941, 0.8681], ["O", 0.5003, 0.5069, 0.6402], ["Y", 0.0051, 0.283, 0.8648], ["Y", 0.9967, 0.6155, 0.7342], ["Y", 0.8068, 0.8339, 0.737], ["O", 0.3622, 0.5475, 0.7034], ["O", 0.7947, 0.0343, 0.7463], ["Y", 0.0185, 0.7937, 0.9335], ["O", 0.9695, 0.4081, 0.713], ["O", 0.5084, 0.0146, 0.9646], ["O", 0.2023, 0.2706, 0.8539], ["O", 0.2151, 0.7393, 0.9123], ["O", 0.7865, 0.8541, 0.6897], ["O", 0.1818, 0.9981, 0.9119], ["Ba", 0.7748, 0.3681, 0.9271], ["Y", 0.2438, 0.0485, 0.7317], ["O", 0.7552, 0.3317, 0.8379], ["Y", 0.1766, 0.5261, 0.9318], ["Y", 0.9938, 0.2364, 0.7376], ["O", 0.5747, 0.5106, 0.8329]]}, "structure_after_r2scan": {"lattice_angstrom": [[9.228, 5.328, 0.0], [-9.228, 5.328, 0.0], [0.0, 0.0, 45.497]], "sites_fractional": [["Si", 0.0026, 0.4985, 0.6038], ["Si", 0.1588, 0.8276, 0.6021], ["Si", 0.9926, 0.9919, 0.6019], ["Si", 0.1653, 0.3325, 0.6022], ["Si", 0.3312, 0.6622, 0.6039], ["Si", 0.3337, 0.1673, 0.6002], ["Si", 0.4976, 0.4982, 0.6035], ["Si", 0.6624, 0.8324, 0.6024], ["Si", 0.497, 0.9986, 0.6033], ["Si", 0.6636, 0.3324, 0.6024], ["Si", 0.8264, 0.6624, 0.6021], ["Si", 0.8326, 0.1677, 0.6039], ["C", 0.1662, 0.6643, 0.5891], ["C", 0.3297, 0.9965, 0.5889], ["C", 0.1623, 0.1628, 0.5888], ["C", 0.3316, 0.4982, 0.5889], ["C", 0.4953, 0.8313, 0.5893], ["C", 0.4999, 0.3344, 0.5879], ["C", 0.6622, 0.6655, 0.5885], ["C", 0.8301, 0.9995, 0.5891], ["C", 0.6642, 0.1648, 0.5893], ["C", 0.8334, 0.4975, 0.5895], ["C", 0.9947, 0.8286, 0.5879], ["C", 0.9985, 0.3317, 0.5889], ["Si", 0.1668, 0.6659, 0.5475], ["Si", 0.3329, 0.999, 0.5472], ["Si", 0.1655, 0.166, 0.5471], ["Si", 0.3333, 0.5002, 0.5474], ["Si", 0.4987, 0.8328, 0.5475], ["Si", 0.5006, 0.3343, 0.5469], ["Si", 0.6657, 0.6664, 0.5473], ["Si", 0.8327, 0.0001, 0.5474], ["Si", 0.6663, 0.1662, 0.5476], ["Si", 0.8338, 0.4994, 0.5476], ["Si", 0.999, 0.8324, 0.5469], ["Si", 0.9996, 0.3332, 0.5475], ["C", 0.1667, 0.5, 0.5333], ["C", 0.3333, 0.8333, 0.5333], ["C", 0.1667, 1.0, 0.5333], ["C", 0.3333, 0.3333, 0.5333], ["C", 0.5, 0.6667, 0.5333], ["C", 0.5, 0.1667, 0.5333], ["C", 0.6667, 0.5, 0.5333], ["C", 0.8333, 0.8333, 0.5333], ["C", 0.6667, 1.0, 0.5333], ["C", 0.8333, 0.3333, 0.5333], ["C", 0.0, 0.6667, 0.5333], ["C", 0.0, 0.1667, 0.5333], ["Si", 0.1667, 0.5, 0.4916], ["Si", 0.3333, 0.8333, 0.4916], ["Si", 0.1667, 1.0, 0.4916], ["Si", 0.3333, 0.3333, 0.4916], ["Si", 0.5, 0.6667, 0.4916], ["Si", 0.5, 0.1667, 0.4916], ["Si", 0.6667, 0.5, 0.4916], ["Si", 0.8333, 0.8333, 0.4916], ["Si", 0.6667, 1.0, 0.4916], ["Si", 0.8333, 0.3333, 0.4916], ["Si", 0.0, 0.6667, 0.4916], ["Si", 0.0, 0.1667, 0.4916], ["C", 0.1667, 0.6667, 0.4778], ["C", 0.3333, 0.0, 0.4778], ["C", 0.1667, 0.1667, 0.4778], ["C", 0.3333, 0.5, 0.4778], ["C", 0.5, 0.8333, 0.4778], ["C", 0.5, 0.3333, 0.4778], ["C", 0.6667, 0.6667, 0.4778], ["C", 0.8333, 0.0, 0.4778], ["C", 0.6667, 0.1667, 0.4778], ["C", 0.8333, 0.5, 0.4778], ["C", 0.0, 0.8333, 0.4778], ["C", 0.0, 0.3333, 0.4778], ["Si", 0.1667, 0.6667, 0.4363], ["Si", 0.3333, 0.0, 0.4363], ["Si", 0.1667, 0.1667, 0.4363], ["Si", 0.3333, 0.5, 0.4363], ["Si", 0.5, 0.8333, 0.4363], ["Si", 0.5, 0.3333, 0.4363], ["Si", 0.6667, 0.6667, 0.4363], ["Si", 0.8333, 0.0, 0.4363], ["Si", 0.6667, 0.1667, 0.4363], ["Si", 0.8333, 0.5, 0.4363], ["Si", 0.0, 0.8333, 0.4363], ["Si", 0.0, 0.3333, 0.4363], ["C", 1.0, 0.5, 0.4226], ["C", 0.1667, 0.8333, 0.4226], ["C", 0.0, 0.0, 0.4226], ["C", 0.1667, 0.3333, 0.4226], ["C", 0.3333, 0.6667, 0.4226], ["C", 0.3333, 0.1667, 0.4226], ["C", 0.5, 0.5, 0.4226], ["C", 0.6667, 0.8333, 0.4226], ["C", 0.5, 1.0, 0.4226], ["C", 0.6667, 0.3333, 0.4226], ["C", 0.8333, 0.6667, 0.4226], ["C", 0.8333, 0.1667, 0.4226], ["Si", 1.0, 0.5, 0.381], ["Si", 0.1667, 0.8333, 0.381], ["Si", 0.0, 0.0, 0.381], ["Si", 0.1667, 0.3333, 0.381], ["Si", 0.3333, 0.6667, 0.381], ["Si", 0.3333, 0.1667, 0.381], ["Si", 0.5, 0.5, 0.381], ["Si", 0.6667, 0.8333, 0.381], ["Si", 0.5, 1.0, 0.381], ["Si", 0.6667, 0.3333, 0.381], ["Si", 0.8333, 0.6667, 0.381], ["Si", 0.8333, 0.1667, 0.381], ["C", 0.1667, 0.6667, 0.3671], ["C", 0.3333, 0.0, 0.3671], ["C", 0.1667, 0.1667, 0.3671], ["C", 0.3333, 0.5, 0.3671], ["C", 0.5, 0.8333, 0.3671], ["C", 0.5, 0.3333, 0.3671], ["C", 0.6667, 0.6667, 0.3671], ["C", 0.8333, 0.0, 0.3671], ["C", 0.6667, 0.1667, 0.3671], ["C", 0.8333, 0.5, 0.3671], ["C", 0.0, 0.8333, 0.3671], ["C", 0.0, 0.3333, 0.3671], ["H", 0.1667, 0.6667, 0.3436], ["H", 0.3333, 0.0, 0.3436], ["H", 0.1667, 0.1667, 0.3436], ["H", 0.3333, 0.5, 0.3436], ["H", 0.5, 0.8333, 0.3436], ["H", 0.5, 0.3333, 0.3436], ["H", 0.6667, 0.6667, 0.3436], ["H", 0.8333, 0.0, 0.3436], ["H", 0.6667, 0.1667, 0.3436], ["H", 0.8333, 0.5, 0.3436], ["H", 0.0, 0.8333, 0.3436], ["H", 0.0, 0.3333, 0.3436], ["Si", 0.0058, 0.5045, 0.9975], ["Si", 0.1751, 0.8375, 0.9998], ["Si", 0.0031, 0.0014, 0.9981], ["Si", 0.1655, 0.33, 0.9989], ["Si", 0.338, 0.6695, 0.9979], ["Si", 0.3352, 0.1671, 0.9984], ["Si", 0.5005, 0.5027, 0.0085], ["Si", 0.668, 0.8382, 0.9995], ["Si", 0.5015, 0.0032, 0.9982], ["Si", 0.6712, 0.3349, 0.008], ["Si", 0.8352, 0.6677, 0.9983], ["Si", 0.8371, 0.1709, 0.9982], ["C", 0.1704, 0.6678, 0.0132], ["C", 0.3381, 0.0048, 0.0139], ["C", 0.1691, 0.1667, 0.0132], ["C", 0.3322, 0.4994, 0.0137], ["C", 0.5015, 0.8363, 0.0131], ["C", 0.5025, 0.3349, 0.014], ["C", 0.6697, 0.6695, 0.0135], ["C", 0.8367, 0.0034, 0.013], ["C", 0.6691, 0.1672, 0.0138], ["C", 0.8378, 0.5033, 0.0132], ["C", 0.002, 0.8336, 0.0125], ["C", 0.0023, 0.3368, 0.0127], ["Si", 0.1678, 0.6667, 0.0545], ["Si", 0.3333, 0.0001, 0.0549], ["Si", 0.166, 0.1653, 0.0546], ["Si", 0.3321, 0.5001, 0.0558], ["Si", 0.4994, 0.8341, 0.0545], ["Si", 0.4995, 0.3325, 0.0569], ["Si", 0.6678, 0.6682, 0.0559], ["Si", 0.8344, 0.0014, 0.0545], ["Si", 0.6673, 0.1658, 0.0558], ["Si", 0.8355, 0.501, 0.0557], ["Si", 0.0005, 0.8337, 0.0544], ["Si", 0.0005, 0.3337, 0.0544], ["C", 0.1667, 0.5, 0.0691], ["C", 0.3333, 0.8333, 0.0691], ["C", 0.1667, 1.0, 0.0691], ["C", 0.3333, 0.3333, 0.0691], ["C", 0.5, 0.6667, 0.0691], ["C", 0.5, 0.1667, 0.0691], ["C", 0.6667, 0.5, 0.0691], ["C", 0.8333, 0.8333, 0.0691], ["C", 0.6667, 1.0, 0.0691], ["C", 0.8333, 0.3333, 0.0691], ["C", 0.0, 0.6667, 0.0691], ["C", 0.0, 0.1667, 0.0691], ["Si", 0.1667, 0.5, 0.1107], ["Si", 0.3333, 0.8333, 0.1107], ["Si", 0.1667, 1.0, 0.1107], ["Si", 0.3333, 0.3333, 0.1107], ["Si", 0.5, 0.6667, 0.1107], ["Si", 0.5, 0.1667, 0.1107], ["Si", 0.6667, 0.5, 0.1107], ["Si", 0.8333, 0.8333, 0.1107], ["Si", 0.6667, 1.0, 0.1107], ["Si", 0.8333, 0.3333, 0.1107], ["Si", 0.0, 0.6667, 0.1107], ["Si", 0.0, 0.1667, 0.1107], ["C", 0.1667, 0.6667, 0.1245], ["C", 0.3333, 0.0, 0.1245], ["C", 0.1667, 0.1667, 0.1245], ["C", 0.3333, 0.5, 0.1245], ["C", 0.5, 0.8333, 0.1245], ["C", 0.5, 0.3333, 0.1245], ["C", 0.6667, 0.6667, 0.1245], ["C", 0.8333, 0.0, 0.1245], ["C", 0.6667, 0.1667, 0.1245], ["C", 0.8333, 0.5, 0.1245], ["C", 0.0, 0.8333, 0.1245], ["C", 0.0, 0.3333, 0.1245], ["Si", 0.1667, 0.6667, 0.166], ["Si", 0.3333, 0.0, 0.166], ["Si", 0.1667, 0.1667, 0.166], ["Si", 0.3333, 0.5, 0.166], ["Si", 0.5, 0.8333, 0.166], ["Si", 0.5, 0.3333, 0.166], ["Si", 0.6667, 0.6667, 0.166], ["Si", 0.8333, 0.0, 0.166], ["Si", 0.6667, 0.1667, 0.166], ["Si", 0.8333, 0.5, 0.166], ["Si", 0.0, 0.8333, 0.166], ["Si", 0.0, 0.3333, 0.166], ["C", 1.0, 0.5, 0.1797], ["C", 0.1667, 0.8333, 0.1797], ["C", 0.0, 0.0, 0.1797], ["C", 0.1667, 0.3333, 0.1797], ["C", 0.3333, 0.6667, 0.1797], ["C", 0.3333, 0.1667, 0.1797], ["C", 0.5, 0.5, 0.1797], ["C", 0.6667, 0.8333, 0.1797], ["C", 0.5, 1.0, 0.1797], ["C", 0.6667, 0.3333, 0.1797], ["C", 0.8333, 0.6667, 0.1797], ["C", 0.8333, 0.1667, 0.1797], ["Si", 1.0, 0.5, 0.2214], ["Si", 0.1667, 0.8333, 0.2214], ["Si", 0.0, 0.0, 0.2214], ["Si", 0.1667, 0.3333, 0.2214], ["Si", 0.3333, 0.6667, 0.2214], ["Si", 0.3333, 0.1667, 0.2214], ["Si", 0.5, 0.5, 0.2214], ["Si", 0.6667, 0.8333, 0.2214], ["Si", 0.5, 1.0, 0.2214], ["Si", 0.6667, 0.3333, 0.2214], ["Si", 0.8333, 0.6667, 0.2214], ["Si", 0.8333, 0.1667, 0.2214], ["C", 0.1667, 0.6667, 0.2352], ["C", 0.3333, 0.0, 0.2352], ["C", 0.1667, 0.1667, 0.2352], ["C", 0.3333, 0.5, 0.2352], ["C", 0.5, 0.8333, 0.2352], ["C", 0.5, 0.3333, 0.2352], ["C", 0.6667, 0.6667, 0.2352], ["C", 0.8333, 0.0, 0.2352], ["C", 0.6667, 0.1667, 0.2352], ["C", 0.8333, 0.5, 0.2352], ["C", 0.0, 0.8333, 0.2352], ["C", 0.0, 0.3333, 0.2352], ["H", 0.1667, 0.6667, 0.2587], ["H", 0.3333, 0.0, 0.2587], ["H", 0.1667, 0.1667, 0.2587], ["H", 0.3333, 0.5, 0.2587], ["H", 0.5, 0.8333, 0.2587], ["H", 0.5, 0.3333, 0.2587], ["H", 0.6667, 0.6667, 0.2587], ["H", 0.8333, 0.0, 0.2587], ["H", 0.6667, 0.1667, 0.2587], ["H", 0.8333, 0.5, 0.2587], ["H", 0.0, 0.8333, 0.2587], ["H", 0.0, 0.3333, 0.2587], ["Y", 0.6306, 0.8946, 0.8666], ["O", 0.6569, 0.3289, 0.6386], ["Ba", 0.5843, 0.6036, 0.9322], ["Y", 0.559, 0.6636, 0.6714], ["Y", 0.8347, 0.3873, 0.6699], ["O", 0.1651, 0.3283, 0.9635], ["Y", 0.486, 0.1777, 0.6687], ["O", 0.966, 0.2463, 0.7874], ["O", 0.8563, 0.0438, 0.846], ["Y", 0.4206, 0.4074, 0.7349], ["O", 0.9327, 0.662, 0.8895], ["O", 0.0055, 0.1361, 0.9047], ["Y", 0.7613, 0.4934, 0.8585], ["O", 0.342, 0.1778, 0.6358], ["Y", 0.3688, 0.7079, 0.8146], ["O", 0.114, 0.2424, 0.6967], ["O", 0.4596, 0.6686, 0.8556], ["Y", 0.7105, 0.0048, 0.6728], ["O", 0.1388, 0.6293, 0.7728], ["O", 0.8137, 0.6565, 0.6375], ["O", 0.0156, 0.4941, 0.6401], ["Y", 0.829, 0.0011, 0.935], ["O", 0.8243, 0.4741, 0.7691], ["Ba", 0.5025, 0.1168, 0.8333], ["O", 0.0022, 0.5145, 0.9616], ["O", 0.313, 0.4197, 0.9109], ["O", 0.442, 0.2428, 0.7116], ["Y", 0.422, 0.4457, 0.8676], ["Ba", 0.0986, 0.8268, 0.7934], ["O", 0.8239, 0.815, 0.7887], ["O", 0.5036, 0.8395, 0.6943], ["O", 0.3302, 0.6574, 0.6408], ["Y", 0.3651, 0.7291, 0.7363], ["O", 0.6699, 0.1777, 0.6913], ["O", 0.1937, 0.6694, 0.7034], ["O", 0.6527, 0.8376, 0.6381], ["O", 0.3975, 0.604, 0.7745], ["Y", 0.6748, 0.5452, 0.7862], ["O", 0.1896, 0.1937, 0.752], ["O", 0.5795, 0.9288, 0.8169], ["O", 0.825, 0.6535, 0.9628], ["O", 0.6731, 0.8313, 0.9644], ["Y", 0.1165, 0.6418, 0.8658], ["O", 0.1676, 0.3298, 0.6382], ["Y", 0.9595, 0.4442, 0.8027], ["Y", 0.1698, 0.4594, 0.6773], ["O", 0.4919, 0.9992, 0.6402], ["O", 0.1935, 0.8455, 0.9647], ["O", 0.9535, 0.6231, 0.8297], ["O", 0.8277, 0.1736, 0.9628], ["Y", 0.7985, 0.0051, 0.7978], ["Ba", 0.2605, 0.3352, 0.7995], ["O", 0.8322, 0.1747, 0.6399], ["Y", 0.203, 0.1838, 0.9298], ["Y", 0.1599, 0.1465, 0.6612], ["Y", 0.3107, 0.8213, 0.6675], ["O", 0.6368, 0.5982, 0.7412], ["O", 0.5647, 0.0231, 0.895], ["O", 0.8658, 0.5773, 0.6935], ["O", 0.7395, 0.8366, 0.9003], ["O", 0.986, 0.978, 0.6381], ["O", 0.3569, 0.1918, 0.9636], ["O", 0.1429, 0.8139, 0.6378], ["Ba", 0.6261, 0.2013, 0.7454], ["O", 0.0059, 0.0067, 0.9621], ["Y", 0.9558, 0.7834, 0.6698], ["O", 0.2362, 0.9899, 0.6841], ["O", 0.0019, 0.4161, 0.895], ["O", 0.2714, 0.8284, 0.8371], ["O", 0.343, 0.6544, 0.9629], ["O", 0.3673, 0.9407, 0.7508], ["O", 0.5892, 0.4105, 0.8934], ["Y", 0.3651, 0.9312, 0.926], ["O", 0.1442, 0.4893, 0.8353], ["O", 0.0232, 0.828, 0.7354], ["O", 0.4902, 0.3346, 0.7756], ["Ba", 0.0011, 0.9282, 0.8689], ["O", 0.4957, 0.5, 0.6391], ["Y", 0.0212, 0.2669, 0.8639], ["Y", 0.9916, 0.5894, 0.7319], ["Y", 0.8103, 0.8181, 0.7373], ["O", 0.3724, 0.5377, 0.7033], ["O", 0.8011, 0.0201, 0.7465], ["Y", 0.0207, 0.7285, 0.9328], ["O", 0.9705, 0.3849, 0.7113], ["O", 0.5134, 0.0207, 0.9632], ["O", 0.2202, 0.2495, 0.8534], ["O", 0.2101, 0.7098, 0.9115], ["O", 0.7895, 0.841, 0.6897], ["O", 0.1881, 0.9751, 0.912], ["Ba", 0.7326, 0.2849, 0.9218], ["Y", 0.2436, 0.0318, 0.7305], ["O", 0.7751, 0.3124, 0.8385], ["Y", 0.1727, 0.4967, 0.9312], ["Y", 0.0014, 0.2213, 0.738], ["O", 0.5862, 0.4802, 0.8325]]}, "definitions": "The barrier for holes is the channel's valence edge less the insulator's, and that for electrons is the insulator's conduction edge less the channel's. By our own rule, the glass's valence edge passes over one filled level for every 20 anions, which in oxides usually puts it 0.2 to 0.7 eV under the highest, and with nitrogen can put it further. Its conduction edge passes over up to as many empty levels that are spread over fewer than ten atoms.", "run_times": ["r²SCAN and HSE06 on the channel's crystal (8 atoms): 8 s on 16 vCPUs (Intel Xeon).", "melt, quench and vibrations of the glass with PET-MAD, 6 runs (96 atoms): 862 to 2,388 s each on 4 vCPUs (AMD EPYC, Intel Xeon).", "r²SCAN relaxation of the glass in the DFT code, 6 runs (96 atoms): 106 to 555 s each on 16 vCPUs (AMD EPYC).", "levels of the glass in the DFT code, once with HSE06 and twice with dielectric-dependent PBE0, 6 runs (96 atoms): 224 to 591 s each on 16 vCPUs (AMD EPYC, Intel Xeon).", "melt and quench of the insulator on the channel with PET-MAD, 10 runs (264 atoms): 1,088 to 1,526 s each on 16 vCPUs (AMD EPYC).", "r²SCAN relaxation of the stack in the DFT code, 10 runs (360 atoms): 219 to 447 s each on 16 vCPUs (AMD EPYC)."]}